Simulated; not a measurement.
{"formula": "C24H32N2O4", "space_group": "P-1", "property": "electric field gradients and quadrupole couplings", "method": {"name": "r²SCAN+rVV10", "program": "dft", "known_error": "In our tests on 74 crystals, 83 quadrupole couplings of various elements lay typically 10% from the measured ones, and within 25% four times in five, though small ones can be far off."}, "notes": ["The gradients are for atoms at rest. Vzz is the tensor's principal value of largest size. A coupling is the size of eQVzz/h, for the isotope's tabulated quadrupole moment Q (Stone, IAEA, INDC(NDS)-0833, 2021). A site's number counts its element's sites in the structure's order.", "Our tests had no ²H, and no ¹⁴N in a molecule. Where water or a CH₃, NH₃ or NH₄ group turns, a measured coupling is an average, and can be far smaller."], "caution": "The crystal's structure or ground state is in some doubt; see the notes after the results.", "structure": {"cell": {"a": 6.045, "b": 9.158, "c": 9.199, "alpha": 84.19, "beta": 87.05, "gamma": 87.17}, "sites": [["C", "2i", 0.0196, 0.009, 0.0801], ["C", "2i", 0.0637, 0.2294, 0.7878], ["C", "2i", 0.1637, 0.3987, 0.3744], ["C", "2i", 0.2516, 0.3994, 0.1076], ["C", "2i", 0.2781, 0.0943, 0.3728], ["C", "2i", 0.3369, 0.9354, 0.3949], ["C", "2i", 0.332, 0.0281, 0.7665], ["C", "2i", 0.3402, 0.3539, 0.2603], ["C", "2i", 0.3959, 0.1891, 0.2818], ["C", "2i", 0.4173, 0.8718, 0.8074], ["C", "2i", 0.4514, 0.5615, 0.72], ["C", "2i", 0.4648, 0.119, 0.6754], ["H", "2i", -0.0042, 0.8759, 0.9012], ["H", "2i", 0.0079, 0.345, 0.368], ["H", "2i", 0.0914, 0.7495, 0.1511], ["H", "2i", 0.0361, 0.2505, 0.671], ["H", "2i", 0.0913, 0.3522, 0.097], ["H", "2i", 0.1866, 0.9665, 0.1046], ["H", "2i", 0.1284, 0.1276, 0.4334], ["H", "2i", 0.1306, 0.5174, 0.3576], ["H", "2i", 0.187, 0.303, 0.8176], ["H", "2i", 0.2273, 0.519, 0.0918], ["H", "2i", 0.2215, 0.3738, 0.485], ["H", "2i", 0.3224, 0.5792, 0.8043], ["H", "2i", 0.3673, 0.3658, 0.0214], ["H", "2i", 0.3843, 0.5946, 0.613], ["H", "2i", 0.42, 0.2337, 0.6479], ["H", "2i", 0.4981, 0.4442, 0.7268], ["O", "2i", 0.2172, 0.8536, 0.4781], ["O", "2i", 0.34, 0.8014, 0.9171], ["N", "2i", 0.1344, 0.0761, 0.8231]], "relaxed_in": "r²SCAN+rVV10", "starting_structure": "a measured one from the Crystallography Open Database"}, "values": {"sites": {"C1": {"Vzz_1e21_V_per_m2": 3.3, "asymmetry": 0.51}, "C2": {"Vzz_1e21_V_per_m2": 3.35, "asymmetry": 0.1}, "C3": {"Vzz_1e21_V_per_m2": 0.61, "asymmetry": 0.6}, "C4": {"Vzz_1e21_V_per_m2": 0.81, "asymmetry": 0.62}, "C5": {"Vzz_1e21_V_per_m2": 3.84, "asymmetry": 0.33}, "C6": {"Vzz_1e21_V_per_m2": 4.08, "asymmetry": 0.32}, "C7": {"Vzz_1e21_V_per_m2": -2.86, "asymmetry": 0.73}, "C8": {"Vzz_1e21_V_per_m2": 0.67, "asymmetry": 0.61}, "C9": {"Vzz_1e21_V_per_m2": 2.66, "asymmetry": 0.71}, "C10": {"Vzz_1e21_V_per_m2": 4.43, "asymmetry": 0.26}, "C11": {"Vzz_1e21_V_per_m2": 0.87, "asymmetry": 0.34}, "C12": {"Vzz_1e21_V_per_m2": 0.85, "asymmetry": 0.24}, "H1": {"Vzz_1e21_V_per_m2": 2.78, "asymmetry": 0.09, "isotope": "2H", "quadrupole_coupling_size_MHz": 0.192, "highest_NQR_line_MHz": 0.148}, "H2": {"Vzz_1e21_V_per_m2": 2.76, "asymmetry": 0.02, "isotope": "2H", "quadrupole_coupling_size_MHz": 0.191, "highest_NQR_line_MHz": 0.144}, "H3": {"Vzz_1e21_V_per_m2": 2.74, "asymmetry": 0.1, "isotope": "2H", "quadrupole_coupling_size_MHz": 0.189, "highest_NQR_line_MHz": 0.146}, "H4": {"Vzz_1e21_V_per_m2": 2.66, "asymmetry": 0.07, "isotope": "2H", "quadrupole_coupling_size_MHz": 0.184, "highest_NQR_line_MHz": 0.141}, "H5": {"Vzz_1e21_V_per_m2": 2.8, "asymmetry": 0.03, "isotope": "2H", "quadrupole_coupling_size_MHz": 0.193, "highest_NQR_line_MHz": 0.146}, "H6": {"Vzz_1e21_V_per_m2": 2.68, "asymmetry": 0.09, "isotope": "2H", "quadrupole_coupling_size_MHz": 0.185, "highest_NQR_line_MHz": 0.143}, "H7": {"Vzz_1e21_V_per_m2": 2.66, "asymmetry": 0.04, "isotope": "2H", "quadrupole_coupling_size_MHz": 0.184, "highest_NQR_line_MHz": 0.14}, "H8": {"Vzz_1e21_V_per_m2": 2.82, "asymmetry": 0.03, "isotope": "2H", "quadrupole_coupling_size_MHz": 0.195, "highest_NQR_line_MHz": 0.148}, "H9": {"Vzz_1e21_V_per_m2": 2.72, "asymmetry": 0.06, "isotope": "2H", "quadrupole_coupling_size_MHz": 0.188, "highest_NQR_line_MHz": 0.144}, "H10": {"Vzz_1e21_V_per_m2": 2.79, "asymmetry": 0.04, "isotope": "2H", "quadrupole_coupling_size_MHz": 0.193, "highest_NQR_line_MHz": 0.146}, "H11": {"Vzz_1e21_V_per_m2": 2.84, "asymmetry": 0.03, "isotope": "2H", "quadrupole_coupling_size_MHz": 0.196, "highest_NQR_line_MHz": 0.148}, "H12": {"Vzz_1e21_V_per_m2": 2.82, "asymmetry": 0.02, "isotope": "2H", "quadrupole_coupling_size_MHz": 0.195, "highest_NQR_line_MHz": 0.147}, "H13": {"Vzz_1e21_V_per_m2": 2.82, "asymmetry": 0.01, "isotope": "2H", "quadrupole_coupling_size_MHz": 0.195, "highest_NQR_line_MHz": 0.147}, "H14": {"Vzz_1e21_V_per_m2": 2.74, "asymmetry": 0.03, "isotope": "2H", "quadrupole_coupling_size_MHz": 0.189, "highest_NQR_line_MHz": 0.144}, "H15": {"Vzz_1e21_V_per_m2": 2.97, "asymmetry": 0.1, "isotope": "2H", "quadrupole_coupling_size_MHz": 0.206, "highest_NQR_line_MHz": 0.159}, "H16": {"Vzz_1e21_V_per_m2": 2.79, "asymmetry": 0.04, "isotope": "2H", "quadrupole_coupling_size_MHz": 0.193, "highest_NQR_line_MHz": 0.147}, "O1": {"Vzz_1e21_V_per_m2": -17.8, "asymmetry": 0.08, "isotope": "17O", "quadrupole_coupling_size_MHz": 11.0, "highest_NQR_line_MHz": 3.3}, "O2": {"Vzz_1e21_V_per_m2": -19.3, "asymmetry": 0.31, "isotope": "17O", "quadrupole_coupling_size_MHz": 11.9, "highest_NQR_line_MHz": 3.52}, "N": {"Vzz_1e21_V_per_m2": -7.91, "asymmetry": 0.04, "Vzz_axis": "at 90° to its shortest bond (to C)", "isotope": "14N", "quadrupole_coupling_size_MHz": 3.91, "highest_NQR_line_MHz": 2.97}}}, "ground_state": {"method": "r²SCAN+rVV10", "program": "dft", "energy_above_hull_meV_per_atom": 179, "magnetic_order": "none"}, "notes_on_the_results": {"notes": ["By Löwdin's projections, N's p orbital along the axis of Vzz holds 1.53 electrons, and the two across it 1.17 each on average. These counts move charge from anions to cations, so they compare only between sites with like neighbours, and to about 0.03 electron. In our tests such counts followed large changes of a gradient, but not always those of about 10%.", "The remaining notes are on the crystal's structure and ground state.", "Its volume ends 9% smaller than in the measured structure from which it began. The calculation leaves out thermal and zero-point expansion.", "In our tests on crystals of molecules, so narrow a gap in r²SCAN+rVV10 was typically 25 to 40% narrower than HSE06's, which may itself be too narrow."]}, "run_times": {"this_property": ["r²SCAN+rVV10 single point with electric field gradients (62 atoms, 72 k-points): 21 s on 16 vCPUs (AMD EPYC).", "r²SCAN+rVV10 single point (62 atoms, 72 k-points): 33 s on 16 vCPUs (AMD EPYC).", "Together these used 14 vCPU-minutes."]}}